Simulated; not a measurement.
{"formula": "Pd5Sn2", "space_group": "Cccm", "property": "electric field gradients and quadrupole couplings", "method": {"name": "r²SCAN", "program": "our DFT code", "known_error": "In our tests on 74 crystals, 83 quadrupole couplings of various elements lay typically 10% from the measured ones, and within 25% four times in five, though small ones can be far off."}, "notes": ["The gradients are for atoms at rest. Vzz is the tensor's principal value of largest size. A coupling is the size of eQVzz/h, for the isotope's tabulated quadrupole moment Q (Stone, IAEA, INDC(NDS)-0833, 2021). A site's number counts its element's sites in the structure's order.", "Spin–orbit coupling is left out, which can move the gradients at and beside Sn. In our tests it moved some heavy elements' by next to nothing, and Bi's in Bi₂Se₃ by over half."], "caution": "Some of these results are doubtful; see the notes after them.", "values": {"sites": {"Pd1": {"Vzz_1e21_V_per_m2": -1.74, "asymmetry": 0.81, "Vzz_axis": "along c (towards a neighbouring Pd)", "isotope": "105Pd", "quadrupole_coupling_size_MHz": 27.8, "highest_NQR_line_MHz": 7.57}, "Pd2": {"Vzz_1e21_V_per_m2": 6.57, "asymmetry": 0.6, "Vzz_axis": "at 33° to its shortest bond (to Sn)", "isotope": "105Pd", "quadrupole_coupling_size_MHz": 105, "highest_NQR_line_MHz": 29.6}, "Pd3": {"Vzz_1e21_V_per_m2": -6.44, "asymmetry": 0.09, "Vzz_axis": "at 44° to its shortest bond (to Sn)", "isotope": "105Pd", "quadrupole_coupling_size_MHz": 103, "highest_NQR_line_MHz": 30.8}, "Sn": {"Vzz_1e21_V_per_m2": -9.16, "asymmetry": 0.38}}}, "structure": {"cell": {"a": 6.537, "b": 12.68, "c": 5.676}, "sites": [["Pd", "4a", 0, 0, 0.25], ["Pd", "8h", 0, 0.2283, 0.25], ["Pd", "8l", 0.1897, 0.3914, 0], ["Sn", "8l", 0.2179, 0.6109, 0]], "relaxed_in": "r²SCAN", "starting_structure": "a calculated one from the Alexandria database"}, "ground_state": {"method": "r²SCAN", "program": "our DFT code", "energy_above_hull_meV_per_atom": 43, "magnetic_order": "none"}, "notes_on_the_results": {"notes": ["By Löwdin's projections, Pd1's d orbitals hold 9.36 electrons, and dxy + dx²−y² − (dxz + dyz)/2 − dz² is −0.01, with z along the axis of Vzz; Pd2's d orbitals hold 9.39 electrons, and dxy + dx²−y² − (dxz + dyz)/2 − dz² is +0.05, with z along the axis of Vzz; Pd3's d orbitals hold 9.40 electrons, and dxy + dx²−y² − (dxz + dyz)/2 − dz² is 0.00, with z along the axis of Vzz. These counts move charge from anions to cations, so they compare only between sites with like neighbours, and to about 0.03 electron. A positive imbalance makes Vzz more positive, but uneven p orbitals, which aren't counted, often outweigh it.", "The gradient at Pd1, Pd2 and Pd3 is what is left of large parts that cancel. In our repeats of gradients over 0.3 × 10²¹ V/m² that passed our other checks, our DFT code's and VASP's sizes differed by over a quarter at 3 of 36 sites of Pd and 12 of 55 of Pt.", "At Sn, a coarser mesh of k-points may change the gradient by up to a quarter, or by 0.04 × 10²¹ V/m² where it is small.", "Where the asymmetry is near 1, Vzz's sign and axis say little.", "The remaining notes are on the crystal's structure and ground state.", "Another structure of this formula, one from Alexandria in space group Ibam, lies 26 meV per atom below the crystal."]}, "run_times": {"this_property": ["Our DFT code, r²SCAN single point with electric field gradients, 2 runs (14 atoms): 17 s (420 k-points) and 34 s (864 k-points) on 16 vCPUs (Intel Xeon).", "Our DFT code, r²SCAN single point (14 atoms, 420 k-points): 37 s on 16 vCPUs (Intel Xeon).", "Together these used 23 vCPU-minutes."]}}